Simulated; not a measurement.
{"formula": "SrPdTeO6", "space_group": "P312", "property": "Bader charges", "method": {"name": "r²SCAN, with Bader's analysis of the density", "program": "our DFT code", "known_error": "In our tests on over 100 crystals, our DFT code's and VASP's mean charges of an element differed by 0.01 e in the median, and by about 0.3 e at most, in perchlorates, where our DFT code's match a calculation with all the electrons."}, "notes": ["A Bader charge is not an oxidation state: in a salt it's usually smaller, and in an alloy it also counts how the atoms share the space.", "Our own script averages the atoms' charges, and gives any maximum of the density on a bond between two like atoms of a non-metal or metalloid to those atoms.", "The values leave out spin–orbit coupling.", "The remaining notes are on the crystal's structure and ground state.", "In our tests on compounds of Rh, Ir, Pd, Pt or Au with oxygen or a halogen, the gap in r²SCAN was typically 30 to 50% narrower than HSE06's, which may itself be too wide."], "values": {"mean_charges_e": {"Sr": 1.72, "Pd": 1.52, "Te": 3.38, "O": -1.1}, "mean_basin_volumes_Å3": {"Sr": 17.7, "Pd": 11.1, "Te": 8.7, "O": 14.9}}, "structure": {"cell": {"a": 5.193, "c": 5.425}, "sites": [["Sr", "1a", 0, 0, 0], ["Pd", "1d", "1/3", "2/3", 0.5], ["Te", "1f", "2/3", "1/3", 0.5], ["O", "6l", 0.3756, 0.0094, 0.7004]], "relaxed_in": "r²SCAN", "starting_structure": "a calculated one, made by putting other elements into a structure from the Materials Project or the Crystallography Open Database and relaxing it with the learned potential PET-OMat"}, "ground_state": {"method": "r²SCAN", "program": "our DFT code", "energy_above_hull_meV_per_atom": 0, "magnetic_order": "none"}, "run_times": {"this_property": ["Our DFT code, r²SCAN single point with Bader charges (9 atoms, 7×7×7 k-mesh): 15 s on 4 vCPUs (AMD EPYC)."]}}